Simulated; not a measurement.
{"formula": "Li2(OH)I", "space_group": "Pnma", "property": "phonon spectrum", "method": {"name": "harmonic phonons by finite displacements in r²SCAN", "program": "The DFT code for the forces and phonopy 4.13 for the interpolation, with our own scripts for the force constants and sums", "known_error": "In our tests of r²SCAN on insulators without moments, the highest optical frequency at Γ, without any longitudinal shift, was typically 1.3% from the measured one (91 crystals) and the entropy at 298 K 1.2% (62), with nine in ten within about 6 and 4%, but one soft polar mode was 30% too low."}, "notes": ["The force constants are from frozen waves at 8 distinct wavevectors, on a superlattice that is at least 11 Å across.", "The LO–TO splitting is from Born charges and ε∞ found by perturbation theory with r²SCAN.", "The optical frequencies at Γ are without the shift of the longitudinal modes.", "The sums over the modes are given whether or not the crystal survives to each temperature, and leave out anharmonicity and thermal expansion.", "An instability between the calculated wavevectors could be missed, as could a weak one to a uniform strain.", "The Debye temperature is that of a Debye spectrum with the same mean frequency, and can lie far from the usual one, which rests on the sound waves.", "The dispersion's lines are in the reciprocal axes of the conventional cell, and run from Γ up to the wave that doubles the primitive cell. A point with * is interpolated, which is least sure for the lowest branches, and can make a real mode imaginary. At ζ = 0 the longitudinal modes have their shift for that direction.", "Wavevectors q are in the reciprocal axes of the conventional cell.", "The values leave out spin–orbit coupling.", "The remaining notes are on the crystal's structure and ground state.", "The gap in r²SCAN is typically 20 to 30% too narrow, by our tests.", "With spin–orbit coupling a gap in r²SCAN is usually too narrow, so it needn't be nearer the real one than the gap without."], "caution": "The crystal's structure or ground state is in some doubt; see the notes after the results.", "structure": {"cell": {"a": 10.335, "b": 5.556, "c": 6.664}, "sites": [["Li", "8d", 0.1095, 0.0004, 0.061], ["O", "4c", 0.4804, 0.25, 0.4177], ["H", "4c", 0.4499, 0.25, 0.2804], ["I", "4c", 0.3258, 0.25, 0.9154]], "relaxed_in": "r²SCAN", "starting_structure": "a calculated one from the Materials Project"}, "values": {"has_imaginary_modes": false, "highest_frequency_cm-1": 3700, "optical_frequencies_at_gamma_cm-1": [30, 42, 49, 50, 54, 54, 57, 58, 64, 68, 87, 145, 156, 159, 166, 185, 194, 212, 214, 222, 224, 274, 275, 279, 310, 326, 327, 360, 360, 363, 364, 380, 426, 448, 479, 479, 489, 490, 490, 491, 496, 534, 541, 560, 569, 704, 721, 722, 726, 735, 742, 767, 768, 3688, 3689, 3690, 3692], "highest_longitudinal_frequency_at_gamma_cm-1": 3700, "frequencies_at_zone_boundary_cm-1": {"q = (1/2, 0, 0)": [21, 21, 24, 24, 39, 39, 55, 55, 56, 56, 66, 66, 69, 69, 155, 155, 166, 166, 189, 189, 213, 213, 223, 223, 275, 275, 291, 291, 326, 326, 360, 360, 363, 363, 409, 409, 479, 479, 490, 490, 490, 490, 501, 501, 538, 538, 565, 565, 724, 724, 729, 729, 735, 735, 767, 767, 3689, 3689, 3691, 3691], "q = (1/2, 0, 1/2)": [31, 31, 40, 40, 43, 43, 43, 43, 56, 56, 67, 67, 77, 77, 150, 150, 165, 165, 192, 192, 213, 213, 224, 224, 275, 275, 298, 298, 326, 326, 360, 360, 364, 364, 410, 410, 479, 479, 490, 490, 490, 490, 495, 495, 540, 540, 565, 565, 713, 713, 723, 723, 740, 740, 768, 768, 3690, 3690, 3696, 3696], "q = (0, 1/2, 0)": [35, 35, 40, 40, 45, 45, 46, 46, 56, 56, 61, 61, 147, 147, 149, 149, 159, 159, 162, 162, 231, 231, 249, 249, 282, 282, 293, 293, 339, 339, 348, 348, 387, 387, 417, 417, 445, 445, 447, 447, 500, 500, 507, 507, 539, 539, 558, 558, 715, 715, 717, 717, 749, 749, 765, 765, 3689, 3689, 3690, 3690], "q = (0, 0, 1/2)": [35, 35, 38, 38, 44, 44, 44, 44, 55, 55, 67, 67, 74, 74, 151, 151, 165, 165, 192, 192, 213, 213, 223, 223, 275, 275, 296, 296, 326, 326, 360, 360, 364, 364, 433, 433, 463, 463, 479, 479, 490, 490, 498, 498, 540, 540, 565, 565, 707, 707, 723, 723, 745, 745, 768, 768, 3689, 3689, 3696, 3696], "q = (1/2, 1/2, 0)": [35, 35, 35, 35, 46, 46, 46, 46, 59, 59, 59, 59, 147, 147, 147, 147, 161, 161, 161, 161, 240, 240, 240, 240, 288, 288, 288, 288, 342, 342, 342, 342, 403, 403, 403, 403, 446, 446, 446, 446, 504, 504, 504, 504, 548, 548, 548, 548, 716, 716, 716, 716, 757, 757, 757, 757, 3690, 3690, 3690, 3690], "q = (1/2, 1/2, 1/2)": [38, 38, 38, 38, 43, 43, 43, 43, 68, 68, 68, 68, 146, 146, 146, 146, 161, 161, 161, 161, 239, 239, 239, 239, 290, 290, 290, 290, 343, 343, 343, 343, 404, 404, 404, 404, 446, 446, 446, 446, 508, 508, 508, 508, 540, 540, 540, 540, 717, 717, 717, 717, 757, 757, 757, 757, 3691, 3691, 3691, 3691], "q = (0, 1/2, 1/2)": [38, 38, 38, 38, 40, 40, 48, 48, 57, 57, 76, 76, 144, 144, 147, 147, 158, 158, 163, 163, 233, 233, 247, 247, 283, 283, 295, 295, 340, 340, 349, 349, 388, 388, 419, 419, 445, 445, 447, 447, 500, 500, 515, 515, 538, 538, 542, 542, 716, 716, 719, 719, 749, 749, 766, 766, 3690, 3690, 3692, 3692]}, "dispersion_cm-1": {"(ζ, 0, 0)": {"ζ = 0": [0, 0, 0, 30, 42, 50, 51, 54, 55, 57, 58, 64, 68, 87, 145, 158, 166, 168, 185, 194, 212, 214, 222, 224, 274, 275, 279, 310, 326, 327, 359, 360, 363, 364, 380, 427, 479, 479, 489, 490, 490, 491, 496, 511, 534, 541, 560, 570, 721, 722, 726, 730, 735, 742, 767, 768, 3689, 3690, 3691, 3692], "ζ = 1/4*": [11, 12, 22, 28, 35, 48, 54, 55, 55, 56, 59, 65, 67, 81, 148, 158, 166, 167, 186, 192, 212, 214, 222, 224, 274, 275, 282, 303, 326, 327, 360, 360, 363, 363, 390, 422, 479, 479, 489, 490, 490, 490, 497, 508, 535, 540, 561, 568, 723, 723, 726, 732, 733, 740, 767, 768, 3689, 3690, 3691, 3691], "ζ = 1/2": [21, 21, 24, 24, 39, 39, 55, 55, 56, 56, 66, 66, 69, 69, 155, 155, 166, 166, 189, 189, 213, 213, 223, 223, 275, 275, 291, 291, 326, 326, 360, 360, 363, 363, 409, 409, 479, 479, 490, 490, 490, 490, 501, 501, 538, 538, 565, 565, 724, 724, 729, 729, 735, 735, 767, 767, 3689, 3689, 3691, 3691]}, "(0, ζ, 0)": {"ζ = 0": [0, 0, 0, 30, 42, 49, 51, 54, 55, 57, 58, 64, 77, 87, 145, 156, 159, 166, 185, 194, 212, 214, 222, 236, 274, 275, 279, 310, 326, 327, 359, 360, 363, 364, 380, 426, 448, 479, 489, 490, 490, 491, 496, 534, 537, 541, 560, 569, 704, 721, 722, 726, 735, 742, 767, 793, 3688, 3689, 3690, 3692], "ζ = 1/4*": [21, 25, 33, 36, 44, 46, 47, 52, 55, 55, 57, 77, 115, 116, 145, 155, 156, 162, 177, 183, 217, 227, 229, 243, 256, 275, 299, 299, 342, 347, 355, 368, 371, 377, 384, 399, 439, 473, 476, 481, 492, 495, 496, 525, 533, 544, 555, 566, 708, 720, 723, 731, 733, 737, 763, 786, 3688, 3689, 3690, 3691], "ζ = 1/2": [35, 35, 40, 40, 45, 45, 46, 46, 56, 56, 61, 61, 147, 147, 149, 149, 159, 159, 162, 162, 231, 231, 249, 249, 282, 282, 293, 293, 339, 339, 348, 348, 387, 387, 417, 417, 445, 445, 447, 447, 500, 500, 507, 507, 539, 539, 558, 558, 715, 715, 717, 717, 749, 749, 765, 765, 3689, 3689, 3690, 3690]}, "(0, 0, ζ)": {"ζ = 0": [0, 0, 0, 30, 42, 49, 52, 54, 55, 57, 58, 64, 68, 87, 147, 156, 159, 180, 185, 194, 212, 214, 222, 224, 274, 275, 279, 310, 326, 327, 359, 360, 363, 364, 426, 431, 448, 479, 479, 489, 490, 491, 496, 504, 534, 541, 566, 569, 704, 721, 722, 726, 736, 742, 767, 768, 3688, 3689, 3692, 3700], "ζ = 1/4*": [18, 20, 35, 37, 45, 46, 49, 50, 52, 57, 57, 66, 68, 86, 147, 154, 160, 173, 190, 194, 212, 214, 222, 224, 274, 275, 285, 306, 326, 327, 360, 360, 363, 364, 430, 432, 451, 479, 479, 482, 490, 491, 497, 501, 536, 542, 565, 567, 705, 714, 722, 725, 741, 744, 767, 768, 3688, 3690, 3694, 3698], "ζ = 1/2": [35, 35, 38, 38, 44, 44, 44, 44, 55, 55, 67, 67, 74, 74, 151, 151, 165, 165, 192, 192, 213, 213, 223, 223, 275, 275, 296, 296, 326, 326, 360, 360, 364, 364, 433, 433, 463, 463, 479, 479, 490, 490, 498, 498, 540, 540, 565, 565, 707, 707, 723, 723, 745, 745, 768, 768, 3689, 3689, 3696, 3696]}}, "density_of_states": {"bin_width_cm-1": 200, "percent_of_modes": [33, 25, 22, 13, 0, 0, 0, 0, 0, 0, 0, 0, 0, 0, 0, 0, 0, 0, 7]}, "mean_frequency_cm-1": 558, "mean_frequency_by_element_cm-1": {"Li": 367, "O": 373, "H": 1626, "I": 58}, "debye_temperature_of_the_mean_frequency_K": 1071, "widest_gap_cm-1": 2895, "branch_groups": [{"branches": 20, "range_cm-1": [0, 194], "kinetic_energy_percent": {"I": 59, "O": 21, "Li": 17}}, {"branches": 28, "range_cm-1": [212, 570], "kinetic_energy_percent": {"Li": 72, "O": 26}}, {"branches": 8, "range_cm-1": [704, 793], "kinetic_energy_percent": {"H": 91}}, {"branches": 4, "range_cm-1": [3688, 3700], "kinetic_energy_percent": {"H": 94}}], "zero_point_energy_meV_per_atom": 103.8, "vibrational_free_energy_meV_per_atom": {"50 K": 103, "100 K": 99, "200 K": 85, "298 K": 64, "600 K": -34, "1000 K": -217}, "vibrational_entropy_J_per_K_mol_atoms": {"50 K": 4.4, "100 K": 9.2, "200 K": 17.3, "298 K": 23.9, "600 K": 37.9, "1000 K": 49.3}, "isochoric_heat_capacity_J_per_K_mol_atoms": {"50 K": 5.3, "100 K": 9.0, "200 K": 14.7, "298 K": 18.0, "600 K": 21.6, "1000 K": 22.9}, "isochoric_specific_heat_at_298_K_J_per_g_K": 0.571, "mean_on_site_force_constant_N_per_m": {"Li": 64, "O": 359, "H": 274, "I": 36}, "rms_displacement_along_one_axis_at_298_K_Å": {"Li": 0.182, "O": 0.156, "H": 0.229, "I": 0.178}, "rms_displacement_along_one_axis_at_0_K_Å": {"Li": 0.095, "O": 0.072, "H": 0.151, "I": 0.054}, "rms_displacement_by_axis_at_298_K_Å": {"Li": {"a": 0.18, "b": 0.142, "c": 0.217}, "O": {"a": 0.172, "b": 0.137, "c": 0.158}, "H": {"a": 0.258, "b": 0.24, "c": 0.181}, "I": {"a": 0.181, "b": 0.189, "c": 0.164}}}, "ground_state": {"method": "r²SCAN", "program": "dft", "energy_above_hull_meV_per_atom": 0, "magnetic_order": "none"}, "notes_on_the_results": {"notes": ["The zone's boundary is listed only where a wave doubles the cell. The softest mode there has 87% of its kinetic energy on I, and moves the atoms mostly along b. I moves furthest.", "The remaining notes are on the crystal's structure and ground state.", "The competing phase LiI in space group P6_3mc has its ions in tetrahedra, and isn't the usual form, which is rock salt."]}, "run_times": {"this_property": ["r²SCAN single point, 19 runs (20 atoms, 32 k-points): 18 to 25 s each on 4 vCPUs (AMD EPYC), summing to 6.9 min.", "r²SCAN single point, 59 runs (40 atoms, 16 k-points): 12 to 18 s each on 16 vCPUs (AMD EPYC), summing to 14 min.", "r²SCAN DFPT permittivity and Born charges with their ground state (20 atoms, 24 k-points, further k-points of its own for the field's response): 18 s on 16 vCPUs (AMD EPYC).", "phonopy, phonon spectrum and thermal properties from given force constants (20 atoms): 3 s on 4 vCPUs (AMD EPYC).", "phonopy, phonon density of states from given force constants (20 atoms): 2 s on 4 vCPUs (AMD EPYC).", "phonopy, phonon dispersion from given force constants (20 atoms): 2 s on 4 vCPUs (AMD EPYC).", "Together these used 4.3 vCPU-hours."]}}